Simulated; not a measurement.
{"formula": "Rb3KU2Se6", "space_group": "C2/m", "property": "orbital make-up of the electronic states", "method": {"name": "r²SCAN+rVV10, with Löwdin's projections of the states", "program": "our DFT code", "known_error": "In our tests on 61 crystals, our DFT code and VASP agreed within 0.05 eV on a centre and 1 point on a share nine times in ten, but another choice of orbitals often changes a share by 10 to 60% of itself, and typically moves a centre by 0.1 eV, or by 0.3 for an early metal's d and 0.7 for a metal's p."}, "notes": ["Our DFT code projects the states on free atoms' orbitals, made orthogonal by Löwdin's method, and our own script averages over energy, so counts and shares are approximate.", "A shell's centre is the mean energy of the middle 80% of its filled states, over all its element's atoms, and its marks are the means around their 10% and 90% points. Its count includes its share of the bonds, so a formally empty shell has one too.", "Energies are from the valence-band top, and states are counted down to −12 eV, or −17 for Rb 4p, K 3p, U 6d and Se 4p. A shell may have gaps between its marks, so its centre is a mean and needn't be a level. Weight in a distant band can pull a mark far out, and the centre too.", "In reality the 5f states of U are much changed by spin–orbit coupling and by correlation, which are left out, so their figures are only a rough guide.", "The shares of the highest filled and the lowest empty state are means over any states that are degenerate with them. Those within 0.3 eV can differ, since a flatter band nearby can outweigh that state.", "The rest of the states lies in shells that aren't named, such as most elements' outer s, or in no orbital, as between the atoms. Most metals' empty p shells aren't projected on, so their neighbours' counts and shares take in part of that weight.", "The d shell of U is wide enough to take in part of the neighbours' states, so its weight in the filled states can be too high.", "These states are calculated without spin–orbit coupling, which would split Rb 4p and Se 4p.", "The remaining notes are on the crystal's structure and ground state.", "A partly filled 5f shell has several states in r²SCAN, and a calculation can end in one that is up to 0.1 eV per atom above the lowest, with another gap and another ranking of the magnetic orders.", "The ground state's moments on uranium are the spins alone, without the orbital moments that spin–orbit coupling brings. The real moments on uranium, and their order, may be quite different, or they may vanish.", "r²SCAN puts the filled 5f levels of uranium too high and the empty ones too low, so the real gap may be much wider than r²SCAN's.", "With spin–orbit coupling a gap in r²SCAN+rVV10 is usually too narrow, so it needn't be nearer the real one than the gap without.", "r²SCAN+rVV10 can choose the wrong magnetic order, or give one to a crystal that really has none."], "structure": {"cell": {"a": 19.98, "b": 4.354, "c": 9.426, "beta": 106.7}, "sites": [["Rb", "2a", 0, 0, 0], ["Rb", "4i", 0.3459, 0, 0.6657], ["K", "2c", 0, 0, 0.5], ["U", "4i", 0.3317, 0, 0.1685], ["Se", "4i", 0.173, 0, 0.6361], ["Se", "4i", 0.1803, 0, 0.0525], ["Se", "4i", 0.4718, 0, 0.2396]], "relaxed_in": "r²SCAN+rVV10", "starting_structure": "a calculated one from the Alexandria database"}, "values": {"filled_shells": {"Rb 4p": {"electrons_per_atom": 6.0, "centre_eV": -11.33, "lower_mark_eV": -11.8, "upper_mark_eV": -10.8}, "K 3p": {"electrons_per_atom": 6.0, "centre_eV": -13.45, "lower_mark_eV": -13.5, "upper_mark_eV": -13.0}, "U 6d": {"electrons_per_atom": 2.3, "centre_eV": null, "lower_mark_eV": null, "upper_mark_eV": -1.8}, "U 5f": {"electrons_per_atom": 2.9, "centre_eV": -0.78, "lower_mark_eV": -2.1, "upper_mark_eV": -0.2}, "Se 4p": {"electrons_per_atom": 4.7, "centre_eV": -2.18, "lower_mark_eV": -3.4, "upper_mark_eV": -1.3}}, "shares_within_0.3_eV_of_the_valence_band_top_percent": {"U 5f": 85, "Se 4p": 11, "U 6d": 3, "the rest": 2}, "shares_within_0.3_eV_of_the_conduction_band_bottom_percent": {"U 5f": 84, "Se 4p": 10, "U 6d": 3, "the rest": 3}, "shares_of_the_highest_filled_state_percent": {"U 5f": 80, "Se 4p": 17, "U 6d": 2, "the rest": 1}, "shares_of_the_lowest_empty_state_percent": {"U 5f": 82, "Se 4p": 10, "U 6d": 4, "the rest": 4}}, "ground_state": {"method": "r²SCAN+rVV10", "program": "our DFT code", "energy_above_hull_meV_per_atom": 15, "magnetic_order": "antiferromagnetic"}, "notes_on_the_results": {"notes": ["Part of U 6d lies far down, among the s bands, which pull its lower mark down to −12.4 eV, and can pull its centre too, which comes out at −3.92 eV, so neither is given as a value.", "The highest energy at which Rb 4p holds most of the states is −10.49 eV, and the next band begins 6.50 eV above that. The highest energy at which K 3p holds most of the states is −13.34 eV, and the next band begins 0.15 eV above that."]}, "run_times": {"this_property": ["Our DFT code, r²SCAN+rVV10 single point with density of states (12 atoms, 196 k-points, 1,014-point k-mesh for the density of states, spin-polarised): 18 min on 16 vCPUs (Intel Xeon)."]}}